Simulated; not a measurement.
{"formula": "RaSeCl", "space_group": "Immm", "property": "refractive index and optical absorption", "method": {"name": "r²SCAN+rVV10 by independent particles, moved to HSE06's gap, without excitons, local fields, phonons or spin–orbit coupling", "program": "dft", "known_error": "In our tests on 54 crystals with direct gaps over 1.2 eV, it missed the refractive index measured below the gap by 3% on average, while Abbe numbers were about a quarter too high, and absorption near the edge was often only half the measured."}, "notes": ["Local fields, which are strong in a molecule or a molecular ion, would lower the index most along its bonds, and can halve the birefringence.", "The onsets share the error of HSE06's gap. In our tests on 150 semiconductors to which it gave 1 to 4 eV, HSE06 missed the measured gap by 0.3 eV on average, and was up to about 1 eV too narrow in ionic ones.", "Coordinates of k are in the reciprocal axes of the conventional cell.", "The remaining notes are on the crystal's structure and ground state.", "Nearly all the compounds of Ra from which the hull is built are copies of like elements' compounds, so a missing competing phase is likelier than usual.", "The gap in r²SCAN+rVV10 is typically 20 to 30% too narrow, by our tests."], "caution": "Some of these results are doubtful; see the notes after them.", "structure": {"cell": {"a": 4.745, "b": 5.83, "c": 15.653}, "sites": [["Ra", "4i", 0, 0, 0.3615], ["Se", "4g", 0, 0.2926, 0], ["Cl", "4j", 0.5, 0, 0.2233]], "relaxed_in": "r²SCAN+rVV10", "starting_structure": "a guess, made by putting other elements into another crystal's structure, with its cell estimated from like compounds, by learned potentials and a fit to DFT's volumes"}, "values": {"refractive_index_at_long_wavelengths": 1.94, "electronic_permittivity": 3.76, "refractive_index_at_589_nm": 2.0, "refractive_index_at_589_nm_by_polarisation": {"along a": 1.93, "along b": 2.15, "along c": 1.91}, "birefringence_at_long_wavelengths": 0.198, "birefringence_at_589_nm": 0.243, "abbe_number": null, "onset_of_direct_absorption_at_1_per_μm_eV": 4.41, "onset_above_band_gap_eV": 2.24, "onset_of_direct_absorption_at_10_per_μm_eV": 4.6, "direct_absorption_at_589_nm_per_μm": 0, "efficiency_of_an_ideal_solar_cell_0.5_μm_thick_by_direct_absorption_percent": 0.8}, "ground_state": {"method": "r²SCAN+rVV10", "program": "dft", "energy_above_hull_meV_per_atom": 39, "magnetic_order": "none"}, "notes_on_the_results": {"notes": ["Every transition is moved up by 0.70 eV, which makes the least direct gap 2.65 eV, as in HSE06. The band gap in HSE06 is 2.18 eV, and without phonons nothing is absorbed between the two.", "The transition across r²SCAN+rVV10's least direct gap, at a point near k = (0, 0.5, 0), is weak: its Kane energy 2|p|²/m is 0.03 eV, as a mean over polarisations (0.10 along a, 0.00 along b and 0.00 along c). The first transition at that point whose mean Kane energy is 1 eV or more lies 1.96 eV higher.", "Direct absorption that is under 1 per μm, but can still matter in a thick piece, begins at the least direct gap of 2.65 eV.", "Some polarisation reaches 1 per μm at 4.36 eV, and at 5.08 eV all of them do, a spread of 0.72 eV. By axis, it is first reached at 5.08 eV along a, 4.36 eV along b and 5.04 eV along c. In between, the strongest absorption falls back to 2.0 per μm, at 4.55 eV.", "Up to 10 eV, the mean ε₂, smoothed by 0.1 eV, has peaks of 4.8 at 4.7 eV, 4.8 at 5.9 eV, 3.9 at 6.9 eV and 6.0 at 9.3 eV.", "The mean index rises by 0.0489 from 656 to 486 nm, for an Abbe number of 20.5, which doesn't count, since the crystal absorbs at or near those wavelengths.", "Sunlight (AM1.5G) offers 11.1 mA/cm² above the band gap of 2.18 eV, of which a film 500 nm thick on a mirror, with no reflection at its front, absorbs 0.5 by direct transitions. With only the radiative loss of a perfect absorber with that gap, a film's efficiency would be 0.8%. With so indirect a gap a real film also absorbs with a phonon's help, as silicon does, and could be far more efficient.", "Spin–orbit coupling, which is left out, narrows the least direct gap by 0.07 eV, and may move the onsets by as much."]}, "run_times": {"this_property": ["HSE06 single point with band energies (6 atoms, 72 k-points, bands at 2 k-points): 23 s on 16 vCPUs (Intel Xeon).", "r²SCAN+rVV10 single point with independent-particle optics, 2 runs (6 atoms, 72 k-points): 20 s (1 k-point for the optics, 23 empty bands) and 1.8 min (48 empty bands, k·p interpolation between the k-points) on 4 vCPUs (Intel Xeon).", "Together these used 15 vCPU-minutes."]}}